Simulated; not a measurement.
{"formula": "Fe3Co3Si2", "space_group": "Pmmm", "property": "electric field gradients and quadrupole couplings", "method": {"name": "r²SCAN", "program": "dft", "known_error": "In our tests on 74 crystals, none a known magnet or with a U, 83 quadrupole couplings lay typically 10% from the measured ones, but small ones can be far off, and in four salts with nearly degenerate d orbitals Fe's Mössbauer splittings were mostly 1.6 to 3 times too large."}, "notes": ["The gradients are for atoms at rest. Vzz is the tensor's principal value of largest size. A coupling is the size of eQVzz/h, for the isotope's tabulated quadrupole moment Q (Stone, IAEA, INDC(NDS)-0833, 2021). A site's number counts its element's sites in the structure's order.", "The gradients are those of the magnetic state, whose order, uneven filling of the orbitals or slight distortion can give a site a gradient or an asymmetry that the structure's symmetry forbids. Where it makes a site's atoms differ, the largest is given. An NQR line leaves out the hyperfine field of that order, which would split it.", "The remaining notes are on the crystal's structure and ground state.", "r²SCAN puts the magnetic metals Cr, Fe and Co too low in energy beside many of their compounds, so one that has been made can seem unstable, most of all where that element is among its competing phases.", "r²SCAN can give a metal moments that are too large, or that the real one lacks, and can choose the wrong order."], "caution": "Some of these results are doubtful; see the notes after them.", "structure": {"cell": {"a": 3.926, "b": 3.915, "c": 5.682}, "sites": [["Fe", "1a", 0, 0, 0], ["Fe", "2s", 0.5, 0, 0.2488], ["Co", "1c", 0, 0, 0.5], ["Co", "1f", 0.5, 0.5, 0], ["Co", "1h", 0.5, 0.5, 0.5], ["Si", "2r", 0, 0.5, 0.2487]], "relaxed_in": "r²SCAN", "starting_structure": "a calculated one from the Alexandria database"}, "values": {"sites": {"Fe1": {"Vzz_1e21_V_per_m2": -1.94, "asymmetry": 0.42}, "Fe2": {"Vzz_1e21_V_per_m2": -3.69, "asymmetry": 0.54}, "Co1": {"Vzz_1e21_V_per_m2": -1.45, "asymmetry": 0.28, "Vzz_axis": "along a", "isotope": "59Co", "quadrupole_coupling_size_MHz": 14.7, "highest_NQR_line_MHz": 3.12}, "Co2": {"Vzz_1e21_V_per_m2": 3.49, "asymmetry": 0.61, "Vzz_axis": "along c", "isotope": "59Co", "quadrupole_coupling_size_MHz": 35.4, "highest_NQR_line_MHz": 7.29}, "Co3": {"Vzz_1e21_V_per_m2": 2.15, "asymmetry": 0.91, "Vzz_axis": "along c", "isotope": "59Co", "quadrupole_coupling_size_MHz": 21.8, "highest_NQR_line_MHz": 4.27}, "Si": {"Vzz_1e21_V_per_m2": 1.76, "asymmetry": 0.58}}}, "ground_state": {"method": "r²SCAN", "program": "dft", "energy_above_hull_meV_per_atom": 65, "magnetic_order": "ferromagnetic"}, "notes_on_the_results": {"notes": ["By Löwdin's projections, Co1's d orbitals hold 7.92 electrons, and dxy + dx²−y² − (dxz + dyz)/2 − dz² is +0.03, with z along the axis of Vzz; Co2's d orbitals hold 7.93 electrons, and dxy + dx²−y² − (dxz + dyz)/2 − dz² is +0.06, with z along the axis of Vzz; Co3's d orbitals hold 7.93 electrons, and dxy + dx²−y² − (dxz + dyz)/2 − dz² is +0.05, with z along the axis of Vzz. These counts move charge from anions to cations, so they compare only between sites with like neighbours, and to about 0.03 electron. A positive imbalance makes Vzz more positive, but uneven p orbitals, which aren't counted, often outweigh it.", "At Fe1, Fe2 and Si, a coarser mesh of k-points may change the gradient by up to a quarter, or by 0.04 × 10²¹ V/m² where it is small.", "Where the asymmetry is near 1, Vzz's sign and axis say little.", "The remaining notes are on the crystal's structure and ground state.", "The crystal lies 65 meV per atom above another structure of this formula, one from the Materials Project in space group R3m."]}, "run_times": {"this_property": ["r²SCAN single point with electric field gradients, 2 runs (8 atoms, spin-polarised): 55 s (2,106 k-points) and 2.0 min (4,500 k-points) on 16 vCPUs (AMD EPYC).", "r²SCAN single point (8 atoms, 972 k-points, spin-polarised): 37 s on 16 vCPUs (AMD EPYC).", "Together these used 56 vCPU-minutes."]}}